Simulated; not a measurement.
{"material": "amorphous B₅₂Si₄₈ oxide", "family": "silicate glasses and oxynitrides", "design": {"base": "B", "second": "Si", "second_percent": 48, "third": null, "third_percent": 0, "fourth": null, "fourth_percent": 0, "nitrogen": 0}, "nominal_atomic_percent": {"B": 18.98, "O": 63.5, "Si": 17.52}, "method": "One cell of this glass, which learned potentials quenched from the melt and DFT then relaxed. One cell's values scatter about the glass's. Springs kept the hot anions from pairing. So fast a quench leaves more disorder than a real glass has, and the composition may really crystallise or unmix. VASP then calculated the cells in r²SCAN+rVV10 at one k-point, without spin. A cell counts as relaxed if no force is over 0.15 eV/Å. A learned potential proposes how the ions follow a strain or a field, and directions in which it slides are pinned. That can leave one cell's modulus a fifth too high. The moduli are Voigt's averages, an upper bound. Neighbours are counted within 1.32 times the cation's usual distance to its three nearest anions, and their means are over the cations. The mean bond length averages each kind of bond's median. The formation energy is from the elements' crystals and molecules, whose runs had their own cutoff and k-meshes, with no correction. The electrons' responses are plain r²SCAN's. The spectrum is of independent electrons on a finer mesh, with the empty bands raised by HSE06's shift. Tauc's line is fitted where α is 30,000 to 200,000 per cm, and no gap is given where it ends well below the cells' lowest transitions. The index is at 633 nm, from ε∞ in a finite field, with that spectrum's dispersion.", "check_against_measurements": {"summary": "Against measurements on dense films and bulk glasses of oxides and oxynitrides, this method's mean error, and its root-mean-square error in a change, were: density 1% low and 5% (45 cases); Young's modulus 18% low and 21% (29 cases); index 1% high and 3% (34 cases); dielectric constant κ 3% low and 37% (76 cases); Tauc gap 13% low and 23% (31 cases, and 1 with no value). Over amorphous materials of all sorts, they were 1% high and 2% for 50 bond lengths, and 1% high and 13% for 53 coordination numbers. No formation energy or thermal conductivity was compared.", "properties": {"density": {"bar": "met", "least_change_taken_as_resolved": "12%"}, "Young's modulus": {"bar": "missed, with an error in a change of 21% (23% among films), against a bar of 11% and 64% for predicting no change", "least_change_taken_as_resolved": "26%"}, "refractive index": {"bar": "missed, with an error in a change of 4.1% among films, against a bar of 3.5% and 19% for predicting no change", "least_change_taken_as_resolved": "7%"}, "dielectric constant κ": {"bar": "missed, with an error in a change of 37% (45% among films), against a bar of 15% and 90% for predicting no change", "least_change_taken_as_resolved": "57%"}, "Tauc gap": {"bar": "missed, with an error in a change of 23%, against a bar of 9% and 39% for predicting no change", "least_change_taken_as_resolved": "26%"}, "mean bond length": {"bar": "missed, with an error in a change of 2.7% among films, against a bar of 2% and 22% for predicting no change", "least_change_taken_as_resolved": "4%"}, "mean coordination number": {"bar": "missed, with an error in a change of 13% (15% among films), against a bar of 10% and 69% for predicting no change", "least_change_taken_as_resolved": "17%"}}}, "atoms_in_the_cell": {"B": 20, "O": 66, "Si": 18}, "density_g_per_cm3": 2.074, "youngs_modulus_gpa": 37.552, "mean_coordination": 3.447, "mean_bond_length_angstrom": 1.508, "formation_energy_ev_per_atom": -2.731, "static_dielectric_constant": 3.541, "refractive_index": 1.468, "tauc_gap_ev": 8.358, "bulk_modulus_gpa": 18.563, "shear_modulus_gpa": 16.147, "electronic_dielectric_constant": 2.133, "hse06_gap_between_levels_at_gamma_ev": 7.54, "failures": [], "structure_from_the_learned_potential": {"cubic_cell_side_angstrom": 11.444, "positions_angstrom": {"B": [[11.385, 9.07, 6.37], [10.093, 2.254, 1.122], [6.677, 2.12, 5.418], [3.07, 5.698, 4.043], [5.88, 11.268, 5.447], [7.6, 0.245, 1.326], [2.634, 7.048, 8.196], [7.601, 9.598, 5.523], [9.348, 9.494, 9.66], [9.107, 4.591, 0.898], [7.015, 7.427, 4.632], [1.862, 1.969, 4.959], [1.349, 0.139, 3.319], [8.192, 3.528, 6.906], [0.088, 10.038, 8.662], [6.718, 5.083, 10.27], [9.309, 0.838, 3.057], [9.346, 1.602, 7.858], [11.144, 5.597, 0.626], [6.911, 3.693, 0.724]], "O": [[9.802, 3.452, 0.563], [3.636, 0.127, 9.363], [5.527, 5.79, 10.178], [4.312, 5.731, 3.44], [7.924, 8.419, 4.938], [1.18, 10.849, 8.634], [6.272, 2.775, 1.48], [7.594, 7.272, 7.925], [4.745, 0.086, 4.742], [10.929, 5.963, 4.161], [6.273, 0.674, 9.557], [7.82, 4.529, 1.321], [2.875, 4.903, 5.118], [6.807, 7.994, 10.489], [1.958, 8.93, 0.854], [6.286, 9.979, 5.555], [1.425, 10.211, 3.238], [10.548, 10.17, 9.604], [11.141, 10.224, 5.675], [7.637, 2.987, 5.783], [4.27, 8.129, 11.044], [0.589, 5.36, 6.475], [9.299, 8.125, 9.715], [11.31, 10.342, 1.171], [10.837, 1.416, 0.349], [9.779, 5.761, 0.754], [8.173, 10.2, 9.67], [1.12, 2.931, 5.58], [1.204, 0.889, 2.175], [7.726, 4.722, 7.355], [8.388, 0.031, 2.433], [2.584, 4.0, 7.542], [8.112, 0.567, 0.093], [7.91, 5.703, 9.991], [0.434, 5.463, 1.768], [6.666, 3.82, 10.82], [2.043, 6.452, 3.537], [8.571, 10.359, 6.068], [3.199, 2.224, 4.847], [0.104, 7.896, 5.712], [5.74, 6.575, 1.177], [10.034, 0.775, 7.018], [3.209, 7.35, 7.166], [3.914, 7.991, 2.205], [11.417, 9.045, 7.732], [4.526, 1.487, 11.383], [0.316, 5.58, 10.859], [9.553, 6.3, 6.411], [9.76, 1.966, 2.423], [6.65, 0.854, 5.967], [0.151, 7.98, 2.525], [2.631, 6.379, 0.398], [1.368, 0.776, 4.522], [7.028, 6.341, 5.448], [4.225, 1.504, 2.541], [4.353, 2.605, 9.027], [6.246, 0.178, 1.509], [8.813, 1.206, 9.05], [6.219, 7.553, 3.549], [9.735, 0.565, 4.324], [5.777, 2.478, 4.459], [2.568, 4.295, 10.135], [1.611, 0.25, 11.08], [2.012, 6.753, 9.306], [9.21, 2.929, 7.563], [1.811, 1.971, 9.074]], "Si": [[0.515, 6.473, 3.027], [5.294, 1.487, 1.337], [4.469, 1.57, 4.135], [1.79, 4.316, 6.165], [11.004, 6.376, 5.735], [5.567, 7.154, 11.092], [7.915, 7.289, 9.523], [7.82, 0.317, 9.94], [2.038, 0.424, 9.537], [7.978, 6.197, 6.765], [5.064, 6.924, 2.629], [9.882, 11.233, 5.74], [0.847, 9.327, 1.989], [3.161, 7.881, 0.775], [0.511, 0.355, 0.794], [1.907, 5.699, 10.56], [4.765, 1.219, 9.802], [2.837, 3.229, 8.931]]}}, "structure_relaxed_by_dft": {"cubic_cell_side_angstrom": 11.249, "positions_angstrom": {"B": [[11.032, 8.867, 6.114], [9.944, 2.419, 1.074], [6.059, 1.511, 6.292], [3.117, 5.626, 3.796], [5.279, 10.616, 5.73], [7.595, 0.271, 1.459], [2.772, 7.001, 7.822], [7.328, 9.518, 5.434], [9.301, 9.283, 9.426], [8.907, 4.711, 0.747], [7.055, 7.442, 4.358], [1.864, 1.819, 5.003], [1.319, 0.033, 3.341], [7.743, 3.234, 7.095], [0.243, 9.768, 8.444], [6.433, 5.023, 10.016], [9.209, 1.127, 3.129], [9.252, 1.655, 7.856], [10.951, 5.615, 0.378], [6.766, 3.741, 0.754]], "O": [[9.558, 3.541, 0.413], [3.718, 0.074, 9.344], [5.27, 5.768, 9.854], [4.372, 5.783, 3.242], [7.898, 8.449, 4.812], [1.372, 10.524, 8.445], [6.326, 2.753, 1.566], [7.484, 7.035, 7.514], [4.51, 10.95, 4.647], [10.819, 5.644, 3.974], [6.317, 0.72, 9.64], [7.645, 4.679, 1.24], [2.941, 4.76, 4.831], [6.632, 7.94, 9.953], [1.793, 8.816, 0.749], [5.985, 9.448, 5.717], [1.296, 9.913, 3.222], [10.55, 9.868, 9.43], [10.583, 9.985, 5.471], [6.88, 2.163, 7.134], [4.135, 8.202, 10.687], [0.774, 5.329, 6.309], [9.157, 7.918, 9.35], [10.994, 10.248, 1.167], [10.767, 1.586, 0.383], [9.597, 5.862, 0.519], [8.193, 10.084, 9.474], [1.122, 2.869, 5.457], [1.248, 0.829, 2.217], [7.276, 4.475, 6.85], [8.309, 0.22, 2.629], [2.739, 3.918, 7.317], [8.207, 0.488, 0.258], [7.651, 5.563, 9.655], [0.413, 5.303, 1.51], [6.362, 3.824, 10.69], [2.052, 6.319, 3.273], [8.036, 10.642, 5.745], [3.219, 1.993, 5.065], [11.156, 7.705, 5.428], [5.692, 6.683, 0.956], [9.839, 0.7, 7.068], [3.304, 7.337, 6.777], [3.867, 8.048, 2.056], [0.063, 8.857, 7.444], [4.464, 1.538, 0.099], [0.336, 5.696, 10.428], [9.444, 5.842, 6.235], [9.605, 2.203, 2.386], [5.52, 0.312, 6.716], [0.023, 7.755, 2.371], [2.652, 6.342, 0.271], [1.365, 0.628, 4.563], [7.098, 6.241, 4.99], [4.332, 1.55, 2.744], [4.394, 2.557, 8.927], [6.228, 0.159, 1.535], [8.845, 1.379, 9.13], [6.244, 7.675, 3.298], [9.676, 0.983, 4.403], [5.803, 1.954, 5.007], [2.51, 4.206, 9.902], [1.593, 0.244, 10.893], [2.195, 6.667, 8.938], [9.047, 2.938, 7.371], [1.874, 1.869, 8.807]], "Si": [[0.508, 6.258, 2.812], [5.301, 1.492, 1.463], [4.464, 1.303, 4.325], [1.911, 4.227, 5.962], [10.851, 6.127, 5.528], [5.404, 7.192, 10.675], [7.757, 7.127, 9.109], [7.871, 0.362, 9.912], [2.116, 0.356, 9.377], [7.844, 5.913, 6.392], [5.065, 7.012, 2.431], [9.558, 11.208, 5.651], [0.692, 9.143, 1.912], [3.081, 7.88, 0.649], [0.515, 0.412, 0.813], [1.949, 5.676, 10.217], [4.794, 1.216, 9.781], [2.885, 3.147, 8.724]]}}, "run_times": ["melt and quench on the learned potential PET-MAD-S 1.6, 6 runs (96 to 104 atoms): 3,014 to 6,203 s each on 4 vCPUs (AMD EPYC, Intel Xeon).", "r²SCAN+rVV10 relaxation in VASP, 6 runs (96 to 104 atoms): 310 to 1,153 s each on 16 vCPUs (AMD EPYC, Intel Xeon).", "r²SCAN response to a field in VASP, 4 runs (96 to 104 atoms): 764 to 1,649 s each on 16 vCPUs (AMD EPYC, Intel Xeon).", "r²SCAN+rVV10 force constants in VASP, 4 runs (96 to 104 atoms): 373 to 848 s each on 16 vCPUs (AMD EPYC, Intel Xeon).", "r²SCAN+rVV10 elastic constants in VASP, 6 runs (96 to 104 atoms): 636 to 1,137 s each on 16 vCPUs (AMD EPYC, Intel Xeon).", "HSE06 levels in VASP, 4 runs (96 to 104 atoms): 110 to 167 s each on 16 vCPUs (AMD EPYC, Intel Xeon).", "r²SCAN optical spectrum in VASP, 4 runs (96 to 104 atoms): 297 to 465 s each on 16 vCPUs (AMD EPYC, Intel Xeon).", "r²SCAN response to a field in VASP (again, by damped steps, as the Born charges had missed their sum rule), 3 runs (96 to 104 atoms): 1,152 to 2,399 s each on 16 vCPUs (Intel Xeon)."]}